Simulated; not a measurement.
{"formula": "Ir4Zn2SnGe", "space_group": "P4/mmm", "property": "Mössbauer parameters", "of": {"nucleus": "193Ir"}, "method": {"name": "r²SCAN", "program": "dft", "known_error": "These runs use's own PAW data, which differ from the ground state's."}, "notes": ["Spin–orbit coupling is left out, which can move the gradients at and beside Ir and Sn. In our tests it moved some heavy elements' by next to nothing, and Bi's in Bi₂Se₃ by over half."], "values": {"sites": {"Ir": {"isomer_shift_mm_per_s": -1.2, "quadrupole_splitting_mm_per_s": 1.85, "Vzz_1e21_V_per_m2": 11.8, "asymmetry": 0.32, "Vzz_axis": "along c"}}}, "structure": {"cell": {"a": 4.161, "c": 6.707}, "sites": [["Ir", "4i", 0, 0.5, 0.2324], ["Zn", "1a", 0, 0, 0], ["Zn", "1d", 0.5, 0.5, 0.5], ["Sn", "1b", 0, 0, 0.5], ["Ge", "1c", 0.5, 0.5, 0]], "relaxed_in": "r²SCAN", "starting_structure": "a calculated one from the Open Quantum Materials Database"}, "ground_state": {"method": "r²SCAN", "program": "dft", "energy_above_hull_meV_per_atom": 82, "magnetic_order": "none"}, "notes_on_the_results": {"notes": ["The parameters are for atoms at rest. Velocities are for the γ ray of 73 keV. The splitting has the sign of eQVzz, for the ground level's tabulated quadrupole moment Q of +751 mb (Stone, IAEA, INDC(NDS)-0833, 2021).", "By Löwdin's projections in the DFT code, Ir's d orbitals hold 8.33 electrons, and dxy + dx²−y² − (dxz + dyz)/2 − dz² is −0.08, with z along the axis of Vzz. These counts move charge from anions to cations, so they compare only between sites with like neighbours, and to about 0.03 electron. A positive imbalance makes Vzz more positive, but uneven p orbitals, which aren't counted, often outweigh it.", "The isomer shift is against Ir metal, from the density at the nucleus by a straight line that is fitted to the measured shifts of 7 sites. So few sites make the known error itself unsure, and five of them are complex ions, which we calculated in salts of our own choice."]}, "run_times": {"this_property": ["r²SCAN single point with electric field gradients (8 atoms, 3,468 k-points): 54 s on 4 vCPUs (Intel Xeon).", "r²SCAN single point with electric field gradients on a coarser k-mesh as a check (8 atoms, 1,620 k-points): 49 s on 4 vCPUs (Intel Xeon).", "r²SCAN single point (8 atoms, 720 k-points): 21 s on 4 vCPUs (AMD EPYC).", "Together these used 8.3 vCPU-minutes."]}}